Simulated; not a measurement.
{"formula": "RbKTeO4", "space_group": "Ama2", "property": "relaxed structure and formation energy", "method": {"name": "r²SCAN", "program": "dft", "known_error": "On oxides and halides in our tests, it missed measured formation enthalpies by 0.07 eV per atom and volumes by 1% on average. Its competing phases and elements may have used any of our builds. Put on one zero, their energies agreed within 0.13 meV per atom in nine of ten, but about one magnetic run in fifty ended in another state."}, "notes": ["A learned potential took the relaxation's first steps, and DFT finished it. No distortion of lower symmetry was looked for, except any that an order of spins or orbitals brings, so the crystal may be unstable against one.", "The values with spin–orbit coupling rest on a further run, with no atom moved. All the others leave it out.", "The hull is built from a list of measured and predicted phases of these elements, in the same method. Most of those were relaxed by a learned potential and then loosely by DFT, which in a few left the potential's cell as it was.", "A label such as O1 counts that element's sites, in the structure's order.", "The formation energy is relative to bcc Rb, bcc K, trigonal Te and O₂ molecules.", "Our list of phases has no other structure of this formula, so none was compared.", "The gap in r²SCAN is typically 20 to 30% too narrow, by our tests."], "values": {"formation_energy_eV_per_atom": -1.509, "energy_above_hull_meV_per_atom": 29, "cohesive_energy_eV_per_atom": 3.68, "band_gap_eV": 3.49, "gap_is_direct": false, "least_direct_gap_eV": 3.51, "density_g_per_cm3": 3.59, "volume_Å3_per_atom": 20.86, "magnetic_order": "none", "formation_energy_with_spin_orbit_eV_per_atom": -1.501, "band_gap_with_spin_orbit_eV": 3.49, "least_direct_gap_with_spin_orbit_eV": 3.51, "dimensions_of_bonding": 3, "is_polar": true, "nearest_neighbours_Å": {"Te–O": 1.82, "K–O": 2.7, "Rb–O": 2.81}, "neighbours": {"Rb": "8 O at 2.81 to 3.46 Å [2 more O at 3.79 Å]", "K": "6 O (2 at 2.70, 2 at 2.80 and 2 at 2.82 Å) [KO₆ octahedron, angles 79 to 102°]", "Te": "4 O (2 at 1.82 and 2 at 1.83 Å) [TeO₄ tetrahedron]", "O1": "1 Te at 1.83 Å, 2 K at 2.82 Å and 2 Rb at 3.08 and 3.20 Å", "O2": "1 Te at 1.83 Å, 2 K at 2.80 Å and 2 Rb at 2.96 and 3.30 Å", "O3": "1 Te at 1.82 Å, 1 K at 2.70 Å and 2 Rb at 2.81 and 3.46 Å"}, "shortest_distances_of_other_pairs_Å": {"Rb–Te": 3.58, "Rb–K": 3.9}, "lowest_mixture_of_other_formulas": [{"formula": "K2TeO4", "space_group": "C2/c", "share_of_atoms": 0.5, "formation_energy_eV_per_atom": -1.558, "structure_is_from": "our own calculations"}, {"formula": "Rb2TeO4", "space_group": "P4_122", "share_of_atoms": 0.5, "formation_energy_eV_per_atom": -1.517, "structure_is_by_analogy": true}], "energy_above_that_mixture_meV_per_atom": 29}, "structure": {"cell": {"a": 8.366, "b": 10.69, "c": 6.532}, "sites": [["Rb", "4b", 0.25, 0.1916, 0], ["K", "4a", 0, 0, 0.4931], ["Te", "4b", 0.25, 0.3453, 0.4861], ["O", "4b", 0.25, 0.4375, 0.722], ["O", "4b", 0.25, 0.4531, 0.2685], ["O", "8c", 0.0748, 0.2455, 0.4715]], "relaxed_in": "r²SCAN", "before_relaxation": {"source": "a calculated one, made by putting other elements into a structure from the Materials Project or the Crystallography Open Database and relaxing it with the learned potential PET-OMat", "space_group": "Ama2", "cell": {"a": 8.472, "b": 10.959, "c": 6.648}, "sites": [["Rb", "4b", 0.25, 0.1875, 0], ["K", "4a", 0, 0, 0.4914], ["Te", "4b", 0.25, 0.3443, 0.4829], ["O", "4b", 0.25, 0.4333, 0.7206], ["O", "4b", 0.25, 0.4542, 0.2706], ["O", "8c", 0.0745, 0.2457, 0.4636]]}}, "notes_on_the_results": {"notes": ["No moments survive from a start with parallel spins.", "The band gap is indirect, from the zone-boundary point k = (0, 1, 0) to Γ. The least direct gap lies at Γ. Here k is in the reciprocal axes of the conventional cell."]}, "run_times": {"relaxation_and_ground_state": ["The learned potential PET-MAD, first guess at the structure, which DFT may not use (14 atoms): 11 s on 4 vCPUs (AMD EPYC).", "r²SCAN single point, 3 runs (14 atoms): from 11 s (24 k-points) to 23 s (45 k-points, spin-polarised) on 4 vCPUs, summing to 52 s.", "r²SCAN relaxation (14 atoms, 45 k-points, 5 steps): 38 s on 4 vCPUs (Intel Xeon Platinum 8259CL).", "r²SCAN single point with band energies, 2 runs (14 atoms, 45 k-points): 25 s (bands at 8 k-points) and 30 s (bands at 56 k-points) on 4 vCPUs (Intel Xeon).", "r²SCAN+SOC single point with band energies (14 atoms, 24 k-points, bands at 12 k-points): 2.5 min on 4 vCPUs (AMD EPYC 7R43).", "Together these used 21 vCPU-minutes."]}}